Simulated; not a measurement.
{"formula": "C11H12ClO4P", "space_group": "P-1", "property": "spin–orbit splittings at the band edges", "method": {"name": "r²SCAN with spin–orbit coupling", "program": "dft", "known_error": "In our tests on 11 semiconductors with no atom heavier than tellurium, r²SCAN's split-off energies were typically 5% under the measured ones (in Carrier and Wei, arXiv:cond-mat/0403409), while its gaps are usually too narrow, and its spin splittings have had only one test against measurement (Sakano et al., arXiv:1205.3005)."}, "notes": ["The bands, and so the gap, were made self-consistent with spin–orbit coupling, with no atom moved.", "The crystal has an inversion, which with time reversal keeps every level twofold, so no band's spins are split.", "Coordinates of k are in the reciprocal axes of the conventional cell.", "The remaining notes are on the crystal's structure and ground state.", "In a crystal of molecules, the gap in r²SCAN+rVV10 was typically 35 to 45% narrower than by G₀W₀ in our tests."], "caution": "The crystal's structure or ground state is in some doubt; see the notes after the results.", "structure": {"cell": {"a": 7.172, "b": 7.74, "c": 10.895, "alpha": 80.62, "beta": 71.45, "gamma": 87.9}, "sites": [["C", "2i", 0.0384, 0.1345, 0.24], ["C", "2i", 0.0627, 0.681, 0.1007], ["C", "2i", 0.064, 0.495, 0.1507], ["C", "2i", 0.1041, 0.2345, 0.8947], ["C", "2i", 0.1186, 0.5942, 0.804], ["C", "2i", 0.1318, 0.7731, 0.7591], ["C", "2i", 0.2009, 0.6719, 0.4272], ["C", "2i", 0.2209, 0.2197, 0.1959], ["C", "2i", 0.2324, 0.3991, 0.1521], ["C", "2i", 0.2973, 0.3271, 0.8299], ["C", "2i", 0.3044, 0.2248, 0.477], ["H", "2i", 0.0277, -0.0059, 0.2734], ["H", "2i", 0.1083, 0.0966, 0.9322], ["H", "2i", 0.1511, 0.6305, 0.3515], ["H", "2i", 0.1187, 0.602, 0.5235], ["H", "2i", 0.1835, 0.8127, 0.4252], ["H", "2i", 0.1749, 0.2541, 0.4467], ["H", "2i", 0.2736, 0.8394, 0.7283], ["H", "2i", 0.352, 0.1467, 0.198], ["H", "2i", 0.3741, 0.4662, 0.1175], ["H", "2i", 0.394, 0.2928, 0.8902], ["H", "2i", 0.3312, 0.0846, 0.4861], ["H", "2i", 0.4307, 0.2971, 0.4055], ["P", "2i", 0.4215, 0.2435, 0.6764], ["O", "2i", 0.289, 0.5141, 0.8097], ["O", "2i", 0.2635, 0.2824, 0.603], ["O", "2i", 0.4034, 0.6257, 0.4071], ["O", "2i", 0.4807, 0.0599, 0.7001], ["Cl", "2i", 0.2863, 0.7935, 0.0309]], "relaxed_in": "r²SCAN+rVV10", "starting_structure": "a measured one from the Crystallography Open Database"}, "values": {"r²SCAN_gap_without_the_coupling_eV": 2.74, "r²SCAN_gap_with_the_coupling_eV": 2.74, "valence_top_at": "zone-boundary point k = (0, 0, 0.5)", "conduction_bottom_at": "Γ", "valence_spin_splitting_meV": 0, "valence_spin_splitting_coefficient_α_eV_Å": 0, "conduction_spin_splitting_meV": 0, "conduction_spin_splitting_coefficient_α_eV_Å": 0}, "ground_state": {"method": "r²SCAN+rVV10", "program": "dft", "energy_above_hull_meV_per_atom": 237, "magnetic_order": "none"}, "notes_on_the_results": {"notes": ["Without the coupling, neither edge is a threefold level that lies clear of the other bands, so no split-off energy is given.", "The remaining notes are on the crystal's structure and ground state.", "The crystal's relaxation moved far from the starting structure.", "Its volume ends 7% smaller than in the measured structure from which it began. The calculation leaves out thermal and zero-point expansion."]}, "run_times": {"this_property": ["r²SCAN single point, 2 runs (58 atoms): 12 s (18 k-points) and 35 s (84 k-points) on 16 vCPUs (Intel Xeon).", "r²SCAN single point with band energies, 2 runs (58 atoms, 18 k-points): 17 s (bands at 37 k-points) and 48 s (bands at 107 k-points) on 16 vCPUs (Intel Xeon).", "r²SCAN+SOC single point with band energies (58 atoms, 18 k-points, with a search for the band edges over many further k-points): 41 s on 16 vCPUs (Intel Xeon).", "Together these used 41 vCPU-minutes."]}}